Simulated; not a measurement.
{"title": "H₂O breaking the Ge–Ge dimer bond of (*Ge)₂(*GeH)Ge(OH), on Ge(100)-(2×1), with one OH and one H on each dimer, and every OH on the same side of the row, at site 2", "sort": "cleavage of a dimer bond", "process": "chemical etching, by neutral molecules or atoms in a vacuum, with no ions, light or solvent", "equation": "(*Ge)₂(*GeH)Ge(OH) + H₂O(g) → (*Ge)₂Ge(OH)₂ + *GeH₂", "notation": "A star marks an atom that is bound to the rest of the solid, a dot a dangling bond, and (g) one molecule or atom in the gas.", "surface": "Ge(100)-(2×1), with one OH and one H on each dimer, and every OH on the same side of the row.", "molecules": ["H₂O, water"], "series": [{"series": "A molecule breaks one of a surface atom's bonds (the proton's relay: none; the surface: Ge(100)-(2×1), with one OH and one H on each dimer, and every OH on the same side of the row; the site: 2; the bond: to *GeH (a dimer bond); the atom's end groups: (OH); the atom's bonds to the solid: 3)", "what_changes": "the etchant", "here": "H₂O"}, {"series": "A molecule breaks one of a surface atom's bonds (the etchant: H₂O; the surface: Ge(100)-(2×1), with one OH and one H on each dimer, and every OH on the same side of the row; the site: 2; the bond: to *GeH (a dimer bond); the atom's end groups: (OH); the atom's bonds to the solid: 3)", "what_changes": "the proton's relay", "here": "none"}, {"series": "A molecule breaks one of a surface atom's bonds (the etchant: H₂O; the proton's relay: none; the surface: Ge(100)-(2×1), with one OH and one H on each dimer, and every OH on the same side of the row; the site: 2; the atom's end groups: (OH); the atom's bonds to the solid: 3; the kind of bond: one to the solid)", "what_changes": "the bond", "here": "to *GeH (a dimer bond)"}, {"series": "A molecule breaks one of a surface atom's bonds (the etchant: H₂O; the proton's relay: none; the atom's end groups: (OH); the atom's bonds to the solid: 3; the kind of bond: one to the solid)", "what_changes": "the surface and its site, and where an atom has unlike bonds the one that breaks", "here": "Ge(100)-(2×1), with one OH and one H on each dimer, and every OH on the same side of the row; site 2; (*Ge)₂(*GeH)Ge(OH); bond to *GeH (a dimer bond)"}], "method": {"slab": "The slab was cut from the bulk crystal, with 7 atomic layers and an H-capped back. The lowest 2 layers and their H are held. The best arrangements from annealing with the learned potential PET-MAD-S were at most 0.01 eV lower in DFT. For this record DFT relaxed all but the 32 held atoms of the slab's 84 (Ge₅₆H₂₄O₄), in a periodic cell of 11.31 by 11.31 Å at 90° (1.28 nm²) that is 27.5 Å high. The cell's sides and the held atoms' places were set beforehand, with our DFT code, another plane-wave PAW code.", "dft": "Plane-wave PAW DFT in VASP 6.6.1, with a cutoff of 500 eV, a 2×2 mesh of k-points shifted from Γ by 0.5 and 0.5 of a step, Gaussian smearing of 0.01 eV and a dipole correction. Each gas is one molecule in a box, at the same cutoff. The PAW datasets are VASP's Ge_GW, Ge_d, H_GW and O_GW_new, whose projectors are applied in real space on slabs. Of an element's two, the one with the d shell as valence is for its atoms in the bonds that the search named, those that leave, those bound to N, O or F before the step, and a gas's. Structures were converged on r²SCAN+rVV10's own forces, to 0.045 eV/Å unless a doubt says otherwise, by our optimiser, in which a learned potential only chooses the next point. Each energy is then a single point from a fresh start, with its total moment held at a whole number. Where a closed shell on a slab had orbitals that polarise easily, or a narrow gap, a start with opposed moments was tried too, and a triplet if that won, if the gap was narrow or, in r²SCAN+rVV10, if one atom had filled and empty levels close together. A molecule with a small gap was tried at other total moments. Other methods began from r²SCAN+rVV10's moments, and on a slab kept an open shell's total. The lowest state is given, and that search can miss a lower one. The values in HSE06-D3(BJ), rev-vdW-DF2 and RPBE are such single points on r²SCAN+rVV10's structures, and not those methods' own minima or saddles. RPBE has no dispersion term, so can put a state that dispersion binds, as it does a large adsorbed molecule, far too high. Short launches in RPBE start each run, seed its spins, and print the charges of r²SCAN+rVV10's orbitals, which they then hold still. Their energies and forces, of which VASP can warn, aren't used. HSE06's exact exchange is on VASP's coarser grid (PRECFOCK = Fast), which by an estimate puts about 1% of such cases off by 0.02 to 0.05 eV, or over 10% of a small value.", "search": "Paths were searched with the potential PET-MAD (PET-MAD-S 1.6, learned from r²SCAN without spin), with D3(BJ) added. From 1 choice of reacting atoms it relaxed 179 poses with the bonds half made, tried to climb from 26 of them to saddles, and drove the bonds from 16 other starts, and found 42 paths, repeats included. 4 of the lowest paths were then tried in DFT. The record gives one that runs downhill from the gas if there is one, and otherwise the lowest, preferring those without side reactions. Each saddle has a negative curvature in DFT, and was followed down on both sides. A lower path, or another reaction altogether, may exist. Any barrier between the gas and the path's start wasn't searched for in DFT. Beside those counts, a second search from 40 new starts, with another learned potential, offered DFT one further path. The lowest product was also sought by a second search, from new starts.", "clusters": "A value “on a cluster” is the slab's in HSE06-D3(BJ), plus the named method's less HSE06-D3(BJ)'s on H16Ge9O2, which is cut from each structure around the reacting atoms, with H on its 12 cut bonds. A gas is its own cluster. Those runs are PySCF's, all-electron and scalar-relativistic (X2C), with density fitting and no counterpoise correction. The functionals are in x2c-TZVPPall with added diffuse functions, and the VV10 and rVV10 terms are evaluated on densities that were converged without them. Whatever the cluster leaves out, such as most of a molecule's binding by dispersion, stays the hybrid's. As a test of the cut, the change from r²SCAN+rVV10 to HSE06-D3(BJ) in the barrier differs by 0.02 eV between cluster and slab, or 1% of that value. In six steps of deposition, ωB97M-V's values on a cluster lay a mean 0.07 eV (6%) from its values on the whole slab in our DFT code, mostly binding more, and 0.19 eV (25%) for one adsorption.", "zero_point_terms": "They are harmonic, from the vibrations of 12 atoms at and around the reacting bonds, with all the others held. DFT's are from central differences of 0.03 Å, which soften the turning of an X–H, so that a free H₂'s or HF's reads up to about 200i cm⁻¹. "}, "known_errors": ["Where 17 saddles from the same search were set against experiments, mostly for small molecules on silicon and metals, r²SCAN+rVV10's energy from the gas was off by 0.38 eV on average (70% of their mean size), and too low in 16. Against seven measured activation energies of eliminations from silanes, halodisilanes and germanes in the gas, r²SCAN+rVV10 with zero-point terms was off by 0.18 eV on average (8%), and missed our mark on the changes between like reactions (0.28 eV off, or about 100% of their mean size). On those molecules ωB97M-V (7%) and CCSD(T) (5%) met our marks. The highest step of one atom's removal didn't predict the measured activation energies of eight whole etches of Si and SiO₂, and missed our mark. Three of those, all by halogens or their atoms, had a stage for which no path to a stable product was found, and the other five were off by 0.8 eV on average (about 80%). These checks, and any counts of repeated searches, are from calculations in our DFT code, another code. The quickest 26 of 28 steps that were searched afresh in both codes had the same sort of outcome, though in one a search found only a part of the path. Their r²SCAN+rVV10 barriers and other energies differed by a mean 0.018 eV (under 2%), and by at most 0.05 eV but for two reaction energies (0.13 and 0.28 eV), whose searches probably found different products. The other 2 weren't compared.", "In a random 44 steps with a whole barrier, a harder search from another seed moved that by a mean 0.04 eV (3%), and lowered no highest saddle by over 0.05 eV, but in two it found only a barrier 0.3 or 0.5 eV (5 or 48%) higher. Of eight with a partial or stray path, it lowered one by 1.05 eV (75% of those barriers' mean). Of 11 with no barrier, it gave a saddle in one. ", "Energies are electronic ones, extrapolated to no smearing, with no zero-point, thermal or entropy terms and no spin–orbit coupling. They hold for this slab and coverage, and the slab's size wasn't varied for this case."], "reacting_bonds": {"mechanism_searched": "The reacting Ge atom gains OH, and the Ge atom from which it parts gains H.", "site_and_mechanism": "directly", "bonds_to_form": ["Ge49–O85", "Ge52–H86"], "bonds_to_break": ["O85–H86", "Ge49–Ge52"]}, "outcome": "Two saddles were found on the path.", "values": [{"quantity": "barrier", "definition": "The energy of saddle 1 less that of the path's start. It's the path's largest rise from a minimum to a later saddle.", "eV": {"r²SCAN+rVV10": 1.22, "HSE06-D3(BJ)": 1.29, "rev-vdW-DF2": 1.08, "RPBE": 1.34, "ωB97M-V on a cluster": 1.32}, "agreement": "The slab's 3 methods with dispersion span 0.21 eV, or 17% of r²SCAN+rVV10's value.", "zero_point_term_to_add_eV": {"r²SCAN+rVV10": -0.03}}, {"quantity": "saddle's energy from the gas", "definition": "The energy of saddle 1 less that of the reactants apart. It's negative where the saddle lies below the gas's level.", "eV": {"r²SCAN+rVV10": 0.52, "HSE06-D3(BJ)": 0.67, "rev-vdW-DF2": 0.41, "RPBE": 1.04, "ωB97M-V on a cluster": 0.7}, "agreement": "The slab's 3 methods with dispersion agree on the sign, and span 0.26 eV, or 50% of r²SCAN+rVV10's value. RPBE, without dispersion, has the same sign as r²SCAN+rVV10.", "zero_point_term_to_add_eV": {"r²SCAN+rVV10": 0.07}}, {"quantity": "reverse barrier", "definition": "The energy of saddle 1 less that of the path's end. It's the largest such rise on the way back from the path's end.", "eV": {"r²SCAN+rVV10": 0.74, "HSE06-D3(BJ)": 0.75, "rev-vdW-DF2": 0.55, "RPBE": 0.63, "ωB97M-V on a cluster": 0.91}, "agreement": "The slab's 3 methods with dispersion span 0.20 eV, or 27% of r²SCAN+rVV10's value.", "zero_point_term_to_add_eV": {"r²SCAN+rVV10": 0.07}}, {"quantity": "adsorption energy", "definition": "The energy of the path's start less that of the reactants apart. It's negative where the gas binds, before it reacts. Only places near the reacting sites were searched.", "eV": {"r²SCAN+rVV10": -0.7, "HSE06-D3(BJ)": -0.62, "rev-vdW-DF2": -0.67, "RPBE": -0.3, "ωB97M-V on a cluster": -0.62}, "agreement": "The slab's 3 methods with dispersion agree on the sign, and span 0.08 eV, or 11% of r²SCAN+rVV10's value. RPBE, without dispersion, has the same sign as r²SCAN+rVV10.", "zero_point_term_to_add_eV": {"r²SCAN+rVV10": 0.1}}, {"quantity": "reaction energy", "definition": "The energy of the path's end less that of the reactants apart. It's negative where the step releases energy. The product is the minimum in which this path ends, and may not be the lowest.", "eV": {"r²SCAN+rVV10": -0.23, "HSE06-D3(BJ)": -0.08, "rev-vdW-DF2": -0.14, "RPBE": 0.41, "ωB97M-V on a cluster": -0.2}, "agreement": "The slab's 3 methods with dispersion agree on the sign, and span 0.15 eV, or 65% of r²SCAN+rVV10's value. RPBE, without dispersion, has the opposite sign to r²SCAN+rVV10.", "zero_point_term_to_add_eV": {"r²SCAN+rVV10": 0.0}}], "rate_constants": {"about": "log₁₀ of rates in s⁻¹ over one saddle at one site, by harmonic transition-state theory. Each takes its method's energies, and r²SCAN+rVV10's quantum vibrations of the atoms that the zero-point terms cover, with those under 50 cm⁻¹ raised to that. The spread is that of the methods with dispersion. It isn't the whole error, since tunnelling, other paths, anharmonic motion and the other atoms' entropy are left out. None is given where a barrier is too low for the theory, or from a molecule that the method binds by under 3kT. They haven't been checked against measurements, and aren't rates of growth or etching.", "tables": [{"of": "From the gas over saddle 1. It's for a free site and an ideal gas at 1 Torr, and holds while adsorbed molecules mostly desorb again. None is given where they would mostly fill the site.", "rates": [{"celsius": 25, "log10_per_second": {"r²SCAN+rVV10": null, "HSE06-D3(BJ)": -10.2, "rev-vdW-DF2": null, "RPBE": -16.4, "ωB97M-V on a cluster": -10.7}}, {"celsius": 250, "log10_per_second": {"r²SCAN+rVV10": -3.6, "HSE06-D3(BJ)": -5.1, "rev-vdW-DF2": -2.5, "RPBE": -8.6, "ωB97M-V on a cluster": -5.4}, "spread_in_decades": 2.9}, {"celsius": 600, "log10_per_second": {"r²SCAN+rVV10": -1.4, "HSE06-D3(BJ)": -2.3, "rev-vdW-DF2": -0.7, "RPBE": -4.4, "ωB97M-V on a cluster": -2.4}, "spread_in_decades": 1.7}]}, {"of": "From the path's start over saddle 1. The molecule can desorb instead, so this doesn't rank gases by how readily they react.", "rates": [{"celsius": 25, "log10_per_second": {"r²SCAN+rVV10": -8.6, "HSE06-D3(BJ)": -9.8, "rev-vdW-DF2": -6.2, "RPBE": -10.5, "ωB97M-V on a cluster": -10.3}, "spread_in_decades": 4.1}, {"celsius": 250, "log10_per_second": {"r²SCAN+rVV10": 0.0, "HSE06-D3(BJ)": -0.7, "rev-vdW-DF2": 1.3, "RPBE": -1.1, "ωB97M-V on a cluster": -1.0}, "spread_in_decades": 2.3}, {"celsius": 600, "log10_per_second": {"r²SCAN+rVV10": 4.5, "HSE06-D3(BJ)": 4.1, "rev-vdW-DF2": 5.3, "RPBE": null, "ωB97M-V on a cluster": 3.9}, "spread_in_decades": 1.4}]}, {"of": "Backwards from the path's end over saddle 1.", "rates": [{"celsius": 25, "log10_per_second": {"r²SCAN+rVV10": -1.7, "HSE06-D3(BJ)": -1.8, "rev-vdW-DF2": 1.6, "RPBE": 0.3, "ωB97M-V on a cluster": -4.5}, "spread_in_decades": 6.1}, {"celsius": 250, "log10_per_second": {"r²SCAN+rVV10": 4.1, "HSE06-D3(BJ)": 4.1, "rev-vdW-DF2": 6.0, "RPBE": 5.3, "ωB97M-V on a cluster": 2.6}, "spread_in_decades": 3.4}, {"celsius": 600, "log10_per_second": {"r²SCAN+rVV10": 7.2, "HSE06-D3(BJ)": 7.2, "rev-vdW-DF2": 8.3, "RPBE": 7.9, "ωB97M-V on a cluster": 6.3}, "spread_in_decades": 2.0}]}]}, "notes": ["A separate search over sites and conformers found no product of this equation alone that lies more than 0.05 eV below this path's."], "states": {"about": "All of these are r²SCAN+rVV10's, unless a key names another method. An atom's number is its place in the cell, and a bonded neighbour is any atom within about 1.3 times the sum of the covalent radii, which at a saddle can be a mere contact. Energies count from the surface before the step, with any arriving gas far away. An imaginary wavenumber is from DFT's curvature along a direction that the optimiser's model gave, so its size is roughly a lower limit. Stiff vibrations are the harmonic ones above 1300 cm⁻¹, of the atoms around the reacting bonds alone. A slab's gap and edges are those of the whole thin slab at its k-points, surface states and underside included, so they aren't the material's own. Those points omit Γ, so they can overstate even the slab's gap, and serve only to compare states. Where a molecule has no bound empty level, its LUMO is a state of its box. The dipole is the whole cell's, and is positive where its positive end is on top. Bader's charges are left out where their basins were doubtful, and on a slab with covalent bonds between like atoms, where their signs can mislead. Hirshfeld's are on another scale, and are usually several times smaller. ", "in_order": [{"state": "the surface before the step", "is": "a minimum", "lengths_Å": {"Ge49–Ge52": 2.51}, "stiff_vibrations_per_cm": [2062, 3757], "bonded_neighbours_Å": {"Ge49": "O73 1.80, Ge42 2.44, Ge41 2.45, Ge52 2.51", "Ge52": "H78 1.54, Ge44 2.44, Ge45 2.45, Ge49 2.51"}, "hirshfeld_charges_e": {"Ge49": 0.17, "Ge52": 0.06}, "gap_eV": {"r²SCAN+rVV10": 1.4, "HSE06-D3(BJ)": 1.77}, "band_edges_from_the_vacuum_eV": {"r²SCAN+rVV10": {"highest_filled": -5.08, "lowest_empty": -3.68}, "HSE06-D3(BJ)": {"highest_filled": -5.32, "lowest_empty": -3.55}}, "dipole_e_Å": -0.15}, {"state": "the arriving gas", "is": "a molecule of H₂O", "lengths_Å": {"O85–H86": 0.96}, "stiff_vibrations_per_cm": [1629, 3778, 3882], "bonded_neighbours_Å": {"O85": "H86 0.96, H87 0.96", "H86": "O85 0.96"}, "hirshfeld_charges_e": {"O85": -0.31, "H86": 0.15}, "homo_lumo_gap_eV": {"r²SCAN+rVV10": 7.19, "HSE06-D3(BJ)": 7.95}}, {"state": "the path's start", "is": "a minimum", "energy_eV": -0.7, "lengths_Å": {"Ge49–O85": 3.32, "Ge52–H86": 4.07, "O85–H86": 0.96, "Ge49–Ge52": 2.51}, "stiff_vibrations_per_cm": [1647, 2058, 3399, 3529, 3838], "bonded_neighbours_Å": {"Ge49": "O73 1.79, Ge42 2.44, Ge41 2.47, Ge52 2.51", "Ge52": "H78 1.54, Ge44 2.44, Ge45 2.45, Ge49 2.51", "O85": "H86 0.96, H87 0.98", "H86": "O85 0.96"}, "hirshfeld_charges_e": {"Ge49": 0.18, "Ge52": 0.06, "O85": -0.26, "H86": 0.17}, "gap_eV": {"r²SCAN+rVV10": 1.4, "HSE06-D3(BJ)": 1.77}, "dipole_e_Å": -0.04}, {"state": "saddle 1", "is": "a saddle", "energy_eV": 0.52, "lengths_Å": {"Ge49–O85": 2.09, "Ge52–H86": 2.44, "O85–H86": 0.98, "Ge49–Ge52": 3.28}, "angles_deg": {"H86–O85–Ge49": 99, "Ge52–Ge49–O85": 71, "O85–H86–Ge52": 142, "Ge49–Ge52–H86": 48}, "stiff_vibrations_per_cm": [1595, 1948, 2798, 3357, 3765], "bonded_neighbours_Å": {"Ge49": "O73 1.81, O85 2.09, Ge41 2.43, Ge42 2.48", "Ge52": "H78 1.56, Ge45 2.45, Ge44 2.46", "O85": "H86 0.98, H87 1.02, Ge49 2.09", "H86": "O85 0.98"}, "hirshfeld_charges_e": {"Ge49": 0.27, "Ge52": -0.04, "O85": -0.2, "H86": 0.12}, "gap_eV": {"r²SCAN+rVV10": 1.35, "HSE06-D3(BJ)": 1.72}, "dipole_e_Å": 0.12}, {"state": "intermediate 1", "is": "a minimum", "energy_eV": 0.38, "lengths_Å": {"Ge49–O85": 1.98, "Ge52–H86": 2.15, "O85–H86": 1.04, "Ge49–Ge52": 3.91}}, {"state": "saddle 2", "is": "a saddle", "energy_eV": 0.44, "lengths_Å": {"Ge49–O85": 1.91, "Ge52–H86": 1.85, "O85–H86": 1.21, "Ge49–Ge52": 3.91}, "angles_deg": {"H86–O85–Ge49": 108, "Ge52–Ge49–O85": 50, "O85–H86–Ge52": 169, "Ge49–Ge52–H86": 33}, "imaginary_wavenumber_per_cm": 770, "stiff_vibrations_per_cm": [1350, 2009, 3370, 3758], "bonded_neighbours_Å": {"Ge49": "O73 1.79, O85 1.91, Ge41 2.42, Ge42 2.45", "Ge52": "H78 1.55, H86 1.85, Ge45 2.45, Ge44 2.46", "O85": "H87 0.99, H86 1.21, Ge49 1.91", "H86": "O85 1.21, Ge52 1.85"}, "hirshfeld_charges_e": {"Ge49": 0.31, "Ge52": 0.0, "O85": -0.21, "H86": 0.03}, "gap_eV": {"r²SCAN+rVV10": 1.46, "HSE06-D3(BJ)": 1.83}, "dipole_e_Å": 0.05}, {"state": "the path's end", "is": "a minimum", "energy_eV": -0.23, "lengths_Å": {"Ge49–O85": 1.79, "Ge52–H86": 1.53, "O85–H86": 2.47, "Ge49–Ge52": 4.29}, "stiff_vibrations_per_cm": [2079, 2128, 3670, 3771], "bonded_neighbours_Å": {"Ge49": "O85 1.79, O73 1.81, Ge41 2.43, Ge42 2.46", "Ge52": "H86 1.53, H78 1.54, Ge45 2.43, Ge44 2.43", "O85": "H87 0.97, Ge49 1.79", "H86": "Ge52 1.53"}, "hirshfeld_charges_e": {"Ge49": 0.31, "Ge52": 0.1, "O85": -0.31, "H86": -0.05}, "gap_eV": {"r²SCAN+rVV10": 1.47, "HSE06-D3(BJ)": 1.84}, "dipole_e_Å": -0.04}]}, "structures": {"about": "Positions in Å of the reacting groups and the atoms that hold them, with the vacuum along +z. The minima and saddles are r²SCAN+rVV10's. The slab is periodic in its plane, so two bonded atoms may be printed a cell apart.", "the path's start": "Ge41 4.30 4.20 14.10; Ge42 7.16 6.98 13.95; Ge44 6.99 1.50 14.05; Ge45 9.83 4.30 14.03; Ge49 6.25 5.17 15.29; Ge52 7.97 3.35 15.30; O73 6.03 5.89 16.91; H78 8.36 3.00 16.75; O85 5.07 3.49 17.90; H86 5.50 2.86 18.49; H87 4.16 3.16 17.75", "saddle 1": "Ge41 4.27 4.12 13.87; Ge42 7.17 7.04 14.09; Ge44 7.10 1.54 14.08; Ge45 9.79 4.26 14.09; Ge49 5.63 5.53 15.30; Ge52 8.03 3.31 15.50; O73 4.60 6.85 15.98; H78 8.86 2.47 16.53; O85 5.48 4.54 17.14; H86 6.25 3.94 17.06; H87 4.65 3.96 17.13", "saddle 2": "Ge41 4.24 4.14 13.85; Ge42 7.15 7.05 14.08; Ge44 7.12 1.51 14.06; Ge45 9.79 4.23 14.10; Ge49 5.50 5.67 15.25; Ge52 8.32 2.98 15.61; O73 4.47 6.87 16.08; H78 9.32 2.00 16.27; O85 6.03 4.63 16.76; H86 6.98 3.95 16.44; H87 5.28 4.03 16.98", "the path's end": "Ge41 4.26 4.16 13.92; Ge42 7.14 7.03 14.11; Ge44 7.05 1.46 14.02; Ge45 9.87 4.28 14.03; Ge49 5.49 5.69 15.36; Ge52 8.59 2.73 15.40; O73 4.35 7.00 15.86; H78 9.59 1.73 16.00; O85 5.94 4.94 16.92; H86 7.87 3.45 16.54; H87 5.28 4.26 17.13"}, "run_times": ["search for the step's paths with the learned potential PET-MAD and D3(BJ) (87 atoms): 2,328 s on 16 vCPUs (Intel Xeon).", "starts for a second search with the learned potential PET-MAD and D3(BJ) (87 atoms): 336 s on 8 vCPUs (AMD EPYC).", "searches for saddles and their ends with a learned potential, and not DFT (87 atoms): 74 s on one shared H100.", "single points on a second search's paths with the learned potential PET-MAD and D3(BJ) (87 atoms): 35 s on 4 vCPUs (Intel Xeon).", "search for the lowest product with the learned potential PET-MAD and D3(BJ) (87 atoms): 402 s on 16 vCPUs (AMD EPYC).", "first guesses at the step's saddles with the learned potential PET-MAD and D3(BJ) (87 atoms): 171 s on 16 vCPUs (Intel Xeon).", "relaxations with a learned potential, and not DFT (87 atoms): 46 s on one shared H100.", "checks of the proposed structures with the learned potential PET-MAD and D3(BJ) (87 atoms): 29 s on 8 vCPUs (Intel Xeon).", "single points of a molecule or a capped cluster in HSE06-D3(BJ), ωB97M-V, r²SCAN+rVV10, in a triple-zeta basis, in PySCF (24 atoms): 320 s on 16 vCPUs (AMD EPYC).", "single points of a molecule or a capped cluster in HSE06-D3(BJ), ωB97M-V, r²SCAN+rVV10, in a triple-zeta basis, in PySCF (3 atoms): 12 s on 8 vCPUs (AMD EPYC).", "single points of a molecule or a capped cluster in HSE06-D3(BJ), ωB97M-V, r²SCAN+rVV10, in a triple-zeta basis, in PySCF, 4 runs (27 atoms): 268 to 537 s each on 32 vCPUs (AMD EPYC)."]}